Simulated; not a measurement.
{"formula": "BAs", "crystal": "BAs", "space_group": "F-43m", "property": "how much a point defect lowers the lattice thermal conductivity", "of": {"defect": "W on B's site", "site": "4a (0, 0, 0)", "charge": -1, "unpaired_electrons": 0, "guest's_distance_from_that_site_in_r²SCAN_Å": 2.0, "masses_amu": {"W": 183.8, "B": 10.8}, "1e20_per_cm3_as_percent_of_the_atoms": 0.14}, "series": ["Defects on B's site in BAs, at a charge of −1, as scatterers of heat", "W on B's site in BAs, at each charge, as a scatterer of heat", "W on B's site in different crystals, at a charge of −1, as a scatterer of heat"], "method": {"programs": "VASP 6.6.1 for the forces, phono3py 4.13 for three-phonon scattering and the Boltzmann equation, FourPhonon 1.3 for four-phonon scattering, and our own scripts for the sum over the three lowest branches, isotope scattering (by Tamura's formula), relaxations, force constants and T-matrix", "steps": ["The defect's spin and starting structure were taken from a separate search of ours in VASP, among several structures. By that search's energies in r²SCAN, set against HSE06's band edges, this is its stable charge for Fermi levels from 1.26 to 1.82 eV above the valence-band top, in a gap of 1.83 eV.", "It was relaxed in r²SCAN in supercells of 64 and 216 sites, and from r²SCAN's structure in HSE06 and in PBEsol in 64, each at that method's own lattice constants, in a uniform background charge. Since one k-point can distort a defect in the small supercell, r²SCAN relaxed it there with 4 symmetric ones, and the force that one alone then leaves was taken out of the other two methods' relaxations. Its distances and stretching constants are given for the large supercell in r²SCAN, and for the small one in the other two.", "In each of those, force constants were calculated for the guest and its first neighbours, and for any far-moved or spin-bearing atoms and their neighbours, by moves of ±0.02 Å, with symmetry used for equivalent atoms. In r²SCAN's small supercell that was done for the nearest 20 atoms, out to about the second neighbours, and every method takes the outer ones' part from there. HSE06 and PBEsol take the change from the small supercell to the large one from r²SCAN. Further out, to about 9 Å, the change in the force constants comes from the defect's strain and the pure crystal's third-order constants.", "Each phonon's rate of scattering is the T-matrix's, which holds to all orders for one defect in an endless crystal (after Mingo and others, 2010). It's averaged over the defect's orientations, multiplied by the concentration, and added to the phonon's other rates. A rate that is given for a frequency is a weighted mean over the phonons within about 12% of it, each scaled to it as the fourth power (or within about 20% and as the square, for the pure crystal's). So near a sharp resonance it can be far from the rate at that very frequency. Mass and bonds interfere, so their separate parts don't add up to the whole. A resonance here is a frequency at which one scattering channel's phase shift rises through an odd multiple of π/2, where that channel scatters as strongly as it can. It may be sharp or very broad, and is counted only if the shift goes on by at least 0.1π before it falls back. The shifts are found with the crystal's spectrum smoothed over about 0.2% of its highest frequency, so a resonance that needs a sharper feature of that spectrum, such as a flat band's edge, isn't counted. In 200 tests on coarser grids of frequencies and wavevectors, 96% gave the same result within 3%. In the others the lowest resonance moved by up to 60%, or was found on only one grid.", "The pure crystal was relaxed in each method, at 0 K and with no thermal expansion. HSE06's was relaxed in r²SCAN with the hybrid's change in the forces and stress added, as found in a supercell of 64 atoms.", "Its harmonic force constants come from moving each atom by ±0.02 Å, in r²SCAN in a supercell of 216 atoms. HSE06's and PBEsol's are those, plus the method's own difference from r²SCAN in 64 atoms. Each supercell has one k-point, away from Γ, and a cutoff of 420 eV. The dipoles' long-range part has VASP's Born charges in PBEsol, and the electronic permittivity in r²SCAN from our DFT code.", "Its third- and fourth-order constants were fitted to the forces in small, randomly shaken supercells, in r²SCAN and in PBEsol. HSE06 has no fit of its own. It takes r²SCAN's, with the third order multiplied by 1.04, the ratio of the two methods' cubic forces in one shaken supercell.", "The conductivity is the lattice's alone, with three-phonon, four-phonon and natural isotope scattering, and is a mean over directions unless one is named. Relaxation times were summed over a mesh of 29,791 wavevectors, except in the three lowest branches, which our own script summed over 6,000 distinct ones that crowd towards Γ. There the three- and four-phonon rates are interpolated, with the three-phonon ones near Γ calculated on meshes two and four times as fine. For longer waves than were calculated, both are taken to fall as the square of the frequency. What the full solution of the Boltzmann equation adds to the relaxation times' result was taken from a mesh of 9,261 wavevectors, and the tunnelling between branches was added."], "known_error": "This method missed our pass mark against measurements at 300 K. For 11 impurities that give few free carriers, r²SCAN's added thermal resistivity is typically off by a factor of 1.6, either way, where the mark was 1.5. The worst three are off by 2.5 to 3, and the conductivity itself typically by 22%. Of 21 pairs of their samples that differ clearly, 15 are in the right order. A twelfth impurity gave no result. It's much worse for dopants that give free carriers. For five in Si, 3C-SiC and GaN, the measured added resistivity is typically four times r²SCAN's, and can be far more, probably because the carriers' own scattering is left out. So these values aren't those of a crystal with that many free carriers. The change in the force constants is cut off beyond the nearest atoms, in every method alike. Against r²SCAN's own forces for a frozen sound wave, on ten dopants, that put the bonds' part of the scattering off by about 10% in the middle of the acoustic band, and by a typical factor of 1.5 (2.7 at worst) at the lowest frequencies tested, either way. Against published calculations of 12 defects, r²SCAN's added resistivity is within 40% for nine. For three shallow dopants it's about two to four times smaller than theirs, which we haven't explained."}, "results": {"r²SCAN": {"mean_conductivity_at_300_K_without_free_carriers_W_per_m_K": {"pure": 1450, "1e17 per cm³": 1360, "1e18 per cm³": 896, "1e19 per cm³": 251, "1e20 per cm³": 58.9, "1e21 per cm³": 15.5}, "defects_per_cm3_that_lower_it_by": {"a tenth": 1.7e+17, "half": 1.7e+18}, "with_1e20_defects_per_cm3": {"fall_at_300_K_percent": 96, "added_thermal_resistivity_at_300_K_m_K_per_kW": 16, "conductivity_at_300_K_with_part_of_the_scattering_W_per_m_K": {"the change of mass alone": 113, "the change of the bonds alone": 67.8}, "other_conductivities_W_per_m_K": {"at 200 K": {"pure": 2620, "with_defects": 76.0}, "at 400 K": {"pure": 882, "with_defects": 50.4}, "at 600 K": {"pure": 435, "with_defects": 41.6}, "with boundaries that limit free paths to 20 nm, at 300 K": {"pure": 24.7, "with_defects": 12.3}, "with boundaries that limit free paths to 100 nm, at 300 K": {"pure": 111, "with_defects": 21.2}, "with boundaries that limit free paths to 1000 nm, at 300 K": {"pure": 617, "with_defects": 29.7}}, "below_which_half_of_the_heat_is_carried_by_relaxation_times_at_300_K": {"frequency_THz": {"pure": 5.7}, "free_path_nm": {"pure": 870}}, "mean_scattering_rates_of_phonons_at_300_K_per_ns": {"1.5 THz": {"by_the_defects": 5.8, "by_their_mass_alone": 1.8, "by_their_bonds_alone": 3.9, "in_the_pure_crystal": 3.8}, "2 THz": {"by_the_defects": 110, "by_their_mass_alone": 9.3, "by_their_bonds_alone": 85, "in_the_pure_crystal": 7.9}, "3 THz": {"by_the_defects": 260, "by_their_mass_alone": 240, "by_their_bonds_alone": 200, "in_the_pure_crystal": 8.1}, "4 THz": {"by_the_defects": 200, "by_their_mass_alone": 93, "by_their_bonds_alone": 130, "in_the_pure_crystal": 4.7}, "6 THz": {"by_the_defects": 160, "by_their_mass_alone": 41, "by_their_bonds_alone": 150, "in_the_pure_crystal": 3.8}, "8 THz": {"by_the_defects": 140, "by_their_mass_alone": 65, "by_their_bonds_alone": 140, "in_the_pure_crystal": 9.2}}}, "lowest_resonance": {"frequency_THz": 2.2}, "the_guest's_neighbours": [{"to": "1 B", "distance_Å": 2.13, "stretching_constant_eV_per_Å2": 9.6}, {"to": "2 B", "distance_Å": 2.19, "stretching_constant_eV_per_Å2": 6.6}, {"to": "1 As", "distance_Å": 2.43, "stretching_constant_eV_per_Å2": 9.3}, {"to": "2 As", "distance_Å": 2.48, "stretching_constant_eV_per_Å2": 9.5}, {"to": "2 As", "distance_Å": 2.59, "stretching_constant_eV_per_Å2": 8.2}, {"to": "1 As", "distance_Å": 2.64, "stretching_constant_eV_per_Å2": 7.5}, {"to": "1 As", "distance_Å": 4.0, "stretching_constant_eV_per_Å2": 1.4}], "B's_neighbours_in_the_pure_crystal": [{"to": "4 As", "distance_Å": 2.07, "stretching_constant_eV_per_Å2": 8.2}], "principal_stiffnesses_against_moving_that_atom_alone_eV_per_Å2": {"W": [26.5, 27.8, 30.1], "B in the pure crystal": [16.8, 16.8, 16.8]}}, "HSE06": {"no_result": "Relaxed in HSE06 with one k-point, an atom moved 0.35 Å from its place in r²SCAN. But with the effect of 4 symmetric k-points added, as found in r²SCAN, the structure that it reached lies 0.173 eV above its unrelaxed start. This defect's state depends on the k-points, though, and the symmetric ones can then hide a real distortion. So we can't tell whether that move is real, and no values are given."}, "PBEsol": {"mean_conductivity_at_300_K_without_free_carriers_W_per_m_K": {"pure": 1250, "1e17 per cm³": 1180, "1e18 per cm³": 822, "1e19 per cm³": 247, "1e20 per cm³": 58.5, "1e21 per cm³": 15.8}, "defects_per_cm3_that_lower_it_by": {"a tenth": 2e+17, "half": 2e+18}, "with_1e20_defects_per_cm3": {"fall_at_300_K_percent": 95, "added_thermal_resistivity_at_300_K_m_K_per_kW": 16, "conductivity_at_300_K_with_part_of_the_scattering_W_per_m_K": {"the change of mass alone": 114, "the change of the bonds alone": 67.1}, "other_conductivities_W_per_m_K": {"at 200 K": {"pure": 2250, "with_defects": 76.7}, "at 400 K": {"pure": 770, "with_defects": 49.9}, "at 600 K": {"pure": 382, "with_defects": 41.1}, "with boundaries that limit free paths to 20 nm, at 300 K": {"pure": 24.3, "with_defects": 12.2}, "with boundaries that limit free paths to 100 nm, at 300 K": {"pure": 108, "with_defects": 21.1}, "with boundaries that limit free paths to 1000 nm, at 300 K": {"pure": 569, "with_defects": 29.3}}, "below_which_half_of_the_heat_is_carried_by_relaxation_times_at_300_K": {"frequency_THz": {"pure": 5.4}, "free_path_nm": {"pure": 840}}, "mean_scattering_rates_of_phonons_at_300_K_per_ns": {"1.5 THz": {"by_the_defects": 10, "by_their_mass_alone": 2.1, "by_their_bonds_alone": 7.5, "in_the_pure_crystal": 3.5}, "2 THz": {"by_the_defects": 260, "by_their_mass_alone": 11, "by_their_bonds_alone": 270, "in_the_pure_crystal": 7.3}, "3 THz": {"by_the_defects": 210, "by_their_mass_alone": 260, "by_their_bonds_alone": 160, "in_the_pure_crystal": 6.9}, "4 THz": {"by_the_defects": 180, "by_their_mass_alone": 71, "by_their_bonds_alone": 140, "in_the_pure_crystal": 4.9}, "6 THz": {"by_the_defects": 170, "by_their_mass_alone": 40, "by_their_bonds_alone": 160, "in_the_pure_crystal": 4.0}, "8 THz": {"by_the_defects": 120, "by_their_mass_alone": 58, "by_their_bonds_alone": 120, "in_the_pure_crystal": 11}}}, "lowest_resonance": {"frequency_THz": 1.8}, "the_guest's_neighbours": [{"to": "1 B", "distance_Å": 2.13}, {"to": "2 B", "distance_Å": 2.16}, {"to": "1 As", "distance_Å": 2.45}, {"to": "2 As", "distance_Å": 2.47}, {"to": "2 As", "distance_Å": 2.59}, {"to": "1 As", "distance_Å": 2.61}, {"to": "1 As", "distance_Å": 3.98}], "B's_neighbours_in_the_pure_crystal": [{"to": "4 As", "distance_Å": 2.07, "stretching_constant_eV_per_Å2": 8.4}], "principal_stiffnesses_against_moving_that_atom_alone_eV_per_Å2": {"W": [27.2, 27.9, 30.2], "B in the pure crystal": [16.6, 16.6, 16.6]}}}, "agreement": "At 300 K, 1e20 of these defects per cm³ lower the mean conductivity by 96% in r²SCAN and 95% in PBEsol. So the methods agree closely on the added resistivity, whose largest value is 1.00 times the smallest. Beside that of the B that it replaces, the guest's mean stiffness is 67% higher in r²SCAN and 71% higher in PBEsol. In r²SCAN and PBEsol the change of the bonds alone scatters more than that of mass. The lowest resonance is at 2.2 THz in r²SCAN and 1.8 THz in PBEsol.", "structure": {"host": {"cell_in_Å": {"r²SCAN": {"a": 4.787}, "HSE06": {"a": 4.768}, "PBEsol": {"a": 4.778}}, "sites_in_r²SCAN": [["B", "4a", 0.0, 0.0, 0.0], ["As", "4c", 0.25, 0.25, 0.25]], "starting_structure": "a measured one from the Crystallography Open Database"}, "the_guest's_place_in_r²SCAN_as_fractions_of_the_cell": [0.232, 0.245, 0.755], "nearby_atoms_in_r²SCAN_in_Å_from_the_guest_with_x_along_a_and_y_in_the_plane_of_a_and_b": [["W", 0.0, 0.0, 0.0], ["B", -1.02, 1.32, -1.32], ["B", 1.33, 1.24, 1.21], ["B", 1.33, -1.21, -1.24], ["As", -2.41, -0.22, 0.22], ["As", 0.04, -0.01, 2.48], ["As", 0.04, -2.48, 0.01], ["As", 0.07, 2.59, -0.03], ["As", 0.07, 0.03, -2.59], ["As", 2.64, 0.0, 0.0]]}, "notes": {"on all the methods": ["These values are for this defect alone, spread at random, with no clusters or precipitates. The higher concentrations may be far more than the crystal can dissolve.", "A charged defect comes with free carriers or with other defects that balance its charge, and their own scattering is left out, as is any heat that carriers conduct. For a shallow dopant, the free carriers can scatter more than the dopant does.", "In r²SCAN the guest has moved 2.0 Å off the site of the B that it replaces, so it isn't a plain substitution, and is more like an interstitial beside a vacancy.", "Spin–orbit coupling is left out.", "In r²SCAN, the added resistivity at 1e20 per cm³ changes by 8.7% without the finest mesh of wavevectors, by relaxation times, and by 1.5% if the second neighbours' own force constants come from the strain alone.", "The pure crystal's own force constants and scattering rates were calculated once beforehand, in 80 core-hours, which the runs below leave out.", "VASP prints its BRMIX warning once in a charged cell's first, rough run, since that starts from neutral atoms' density. That one is harmless."], "on PBEsol": ["Its highest filled level lies only 0.23 eV below the lowest empty one of that spin. The force constants are sensitive to that gap, and phonons may also scatter by exciting the electrons, which is left out."]}, "run_times": ["r²SCAN relaxation in VASP, 5 runs (64 to 216 atoms): 47 to 976 s each on 32 vCPUs (AMD EPYC).", "r²SCAN relaxation in VASP, 2 runs (64 atoms): 34 to 54 s each on 16 vCPUs (AMD EPYC).", "r²SCAN force constants in VASP (64 atoms): 2,271 s on 16 vCPUs (Intel Xeon).", "the change in the force constants, and the supercell's stability, 4 runs: 1 to 2 s each on 4 vCPUs (AMD EPYC, Intel Xeon).", "r²SCAN force constants in VASP, 4 runs (216 atoms): 832 to 1,709 s each on 32 vCPUs (AMD EPYC, Intel Xeon).", "the T-matrix, and the Boltzmann equation in phono3py, 3 runs: 249 to 408 s each on 16 vCPUs (AMD EPYC).", "the scattering's phase shifts, for any resonances, 3 runs: 82 to 102 s each on 16 vCPUs (AMD EPYC, Intel Xeon).", "HSE06 relaxation in VASP, 3 runs (64 atoms): 169 to 1,525 s each on 16 vCPUs (AMD EPYC).", "HSE06 force constants in VASP, 2 runs (64 atoms): 645 to 2,947 s each on 16 vCPUs (AMD EPYC, Intel Xeon).", "PBEsol relaxation in VASP (64 atoms): 129 s on 16 vCPUs (AMD EPYC).", "PBEsol force constants in VASP (64 atoms): 425 s on 16 vCPUs (AMD EPYC)."]}